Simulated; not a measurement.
{"formula": "FePdTeO6", "space_group": "P4_2nm", "property": "electric field gradients and quadrupole couplings", "method": {"name": "r²SCAN+U (U = 2.5 eV on Fe)", "program": "dft", "known_error": "In our tests on 74 crystals, none a known magnet or with a U, 83 quadrupole couplings lay typically 10% from the measured ones, but small ones can be far off, and in four salts with nearly degenerate d orbitals Fe's Mössbauer splittings were mostly 1.6 to 3 times too large."}, "notes": ["The gradients are for atoms at rest. Vzz is the tensor's principal value of largest size. A coupling is the size of eQVzz/h, for the isotope's tabulated quadrupole moment Q (Stone, IAEA, INDC(NDS)-0833, 2021). A site's number counts its element's sites in the structure's order.", "Spin–orbit coupling is left out, which can move the gradients at and beside Te. In our tests it moved some heavy elements' by next to nothing, and Bi's in Bi₂Se₃ by over half.", "The remaining notes are on the crystal's structure and ground state.", "r²SCAN+U can choose the wrong magnetic order, or give one to a crystal that really has none."], "caution": "Some of these results are doubtful; see the notes after them.", "structure": {"cell": {"a": 4.65, "c": 9.289}, "sites": [["Fe", "2a", 0, 0, 0], ["Pd", "2a", 0, 0, 0.331], ["Te", "2a", 0, 0, 0.6654], ["O", "4c", 0.1872, 0.1872, 0.8271], ["O", "4c", 0.1944, 0.1944, 0.508], ["O", "4c", 0.2044, 0.2044, 0.1592]], "relaxed_in": "r²SCAN+U (U = 2.5 eV on Fe)", "starting_structure": "a calculated one from the Alexandria database"}, "values": {"sites": {"Fe": {"Vzz_1e21_V_per_m2": 2.69, "asymmetry": 0.56}, "Pd": {"Vzz_1e21_V_per_m2": null}, "Te": {"Vzz_1e21_V_per_m2": -3.42, "asymmetry": 0.48}, "O1": {"Vzz_1e21_V_per_m2": -13.3, "asymmetry": 0.84, "Vzz_axis": "at right angles to c", "isotope": "17O", "quadrupole_coupling_size_MHz": 8.26, "highest_NQR_line_MHz": 2.24}, "O2": {"Vzz_1e21_V_per_m2": -14.6, "asymmetry": 0.46, "Vzz_axis": "at right angles to c", "isotope": "17O", "quadrupole_coupling_size_MHz": 9.05, "highest_NQR_line_MHz": 2.62}, "O3": {"Vzz_1e21_V_per_m2": -13.9, "asymmetry": 0.8, "isotope": "17O", "quadrupole_coupling_size_MHz": 8.62, "highest_NQR_line_MHz": 2.35}}}, "ground_state": {"method": "r²SCAN+U", "program": "dft", "energy_above_hull_meV_per_atom": 25, "magnetic_order": "ferrimagnetic"}, "notes_on_the_results": {"notes": ["In 10²¹ V/m², Vzz comes out as +11.4 (asymmetry 0.55) at Pd. That isn't given as a value, since it's what is left of large parts that cancel, on which our codes have disagreed.", "By Löwdin's projections, O1's p orbital along the axis of Vzz holds 1.89 electrons, and the two across it 1.58 each on average; O2's p orbital along the axis of Vzz holds 1.90 electrons, and the two across it 1.56 each on average; O3's p orbital along the axis of Vzz holds 1.90 electrons, and the two across it 1.58 each on average. These counts move charge from anions to cations, so they compare only between sites with like neighbours, and to about 0.03 electron. In our tests such counts followed large changes of a gradient, but not always those of about 10%.", "The gradients are those of the magnetic state, whose order, uneven filling of the orbitals or slight distortion can give a site a gradient or an asymmetry that the structure's symmetry forbids. Where it makes a site's atoms differ, the largest is given. Vzz runs from −14.6 to −12.8 at O2 and from −13.9 to +12.1 at O3. An NQR line leaves out the hyperfine field of that order, which would split it.", "Where the asymmetry is near 1, Vzz's sign and axis say little.", "The remaining notes are on the crystal's structure and ground state.", "A distortion to a lower symmetry strains the crystal by up to 1.3% and shifts atoms by up to 0.08 Å, which is averaged out in the structure that is given.", "The electrons with a U may settle in several states, and this is the lowest that a search found in this cell.", "The crystal has moments on Pd, which has no U, and in our tests on such compounds so narrow a gap in r²SCAN+U was typically a seventh of HSE06's."]}, "run_times": {"this_property": ["r²SCAN+U single point with electric field gradients (36 atoms, 128 k-points, spin-polarised): 3.5 min on 16 vCPUs (AMD EPYC).", "r²SCAN+U single point (36 atoms, 128 k-points, spin-polarised): 3.6 min on 16 vCPUs (AMD EPYC).", "Together these used 1.9 vCPU-hours."]}}